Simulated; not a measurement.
{"formula": "SrCoOsO6", "space_group": "P312", "property": "Mössbauer parameters", "of": {"nucleus": "189Os"}, "method": {"name": "r²SCAN", "program": "dft", "known_error": "These runs use the DFT code's usual PAW data, as the ground state did."}, "notes": ["The parameters are for atoms at rest. Velocities are for the γ ray of 36.2 keV. They are calculated without the U, on the structure and in the magnetic order that r²SCAN+U gave. The coupling is eQVzz, for the ground level's tabulated quadrupole moment Q of +860 mb (Stone, IAEA, INDC(NDS)-0833, 2021).", "The hyperfine field rests on the calculated magnetic order, leaves out its orbital and dipolar parts, which can be as large, and isn't given as a value. It has hardly been tested at this nucleus, and may be several times off.", "The isomer shift is against a source of ¹⁸⁹Ir, from the density at the nucleus by a straight line that is fitted to the measured shifts of 5 sites. So few sites, none of them in an alloy, make the known error itself unsure, and three of them are complex ions, which we calculated in salts of our own choice. We haven't compared this nucleus's calculated couplings with measured ones.", "Spin–orbit coupling is left out, which can move the gradients at and beside Os. In our tests it moved some heavy elements' by next to nothing, and Bi's in Bi₂Se₃ by over half.", "The gradients are those of the magnetic state, whose order, uneven filling of the orbitals or slight distortion can give a site a gradient or an asymmetry that the structure's symmetry forbids.", "The gradient at Os depends on how its open d shell is filled, which spin–orbit coupling, left out here, can change. In our tests on four salts of Fe with nearly degenerate d orbitals, the splittings were mostly 1.6 to 3 times too large.", "The remaining notes are on the crystal's structure and ground state.", "The magnetic orders were compared without spin–orbit coupling, which is strong on Os, and can change which is lowest.", "r²SCAN+U can choose the wrong magnetic order, or give one to a crystal that really has none."], "caution": "The crystal's structure or ground state is in some doubt; see the notes after the results.", "values": {"sites": {"Os": {"isomer_shift_mm_per_s": -1.67, "quadrupole_coupling_mm_per_s": -13.46, "Vzz_1e21_V_per_m2": -18.9, "asymmetry": 0.06, "Vzz_axis": "along c", "contact_hyperfine_field_T": null}}}, "structure": {"cell": {"a": 5.05, "c": 5.308}, "sites": [["Sr", "1a", 0, 0, 0], ["Co", "1d", "1/3", "2/3", 0.5], ["Os", "1f", "2/3", "1/3", 0.5], ["O", "6l", -0.0002, 0.3869, 0.6972]], "relaxed_in": "r²SCAN+U (U = 2.3 eV on Co)", "starting_structure": "a calculated one from the Alexandria database"}, "ground_state": {"method": "r²SCAN+U", "program": "dft", "energy_above_hull_meV_per_atom": 20, "magnetic_order": "antiferromagnetic"}, "notes_on_the_results": {"notes": ["At Os the calculation gives a contact hyperfine field of size 30.9 T.", "By Löwdin's projections in the DFT code, Os's d orbitals hold 5.51 electrons, and dxy + dx²−y² − (dxz + dyz)/2 − dz² is −0.23, with z along the axis of Vzz. These counts move charge from anions to cations, so they compare only between sites with like neighbours, and to about 0.03 electron. A positive imbalance makes Vzz more positive, but uneven p orbitals, which aren't counted, often outweigh it.", "The remaining notes are on the crystal's structure and ground state.", "The crystal has moments on Os, which has no U, and in our tests on such compounds the gap in r²SCAN+U was typically a third of HSE06's."]}, "run_times": {"this_property": ["r²SCAN single point with electric field gradients (18 atoms, 192 k-points, spin-polarised): 4.4 min on 4 vCPUs (Intel Xeon).", "r²SCAN single point (18 atoms, 45 k-points, spin-polarised): 75 s on 4 vCPUs (AMD EPYC).", "r²SCAN single point, 2 runs (18 atoms, 192 k-points, spin-polarised): 51 to 68 s each on 16 vCPUs (AMD EPYC).", "Together these used 54 vCPU-minutes."]}}